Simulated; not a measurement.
{"formula": "GaGeTe", "space_group": "R-3m", "property": "quasiparticle band gap", "method": {"name": "G₀W₀ from r²SCAN, without phonons or spin–orbit coupling, but for the values that name the coupling", "program": "dft", "known_error": "In our tests on 16 semiconductors with heavy atoms, none an oxide, G₀W₀ from r²SCAN missed the measured band gap by 0.2 eV on average without spin–orbit coupling, and by 0.13 with it."}, "notes": ["For the gap with spin–orbit coupling, each band edge is moved as the coupling moves it in r²SCAN.", "The DFT code gives the quasiparticle levels, and our own scripts extrapolate them in plane waves and k-points and interpolate them onto a denser mesh of k-points.", "Coordinates of k are in the reciprocal axes of the conventional cell."], "values": {"band_gap_eV": 1.11, "gap_type": "direct, or nearly so", "valence_top_at": "zone-boundary point k = (0, 0, 1.5)", "conduction_bottom_at": "zone-boundary point k = (0, 0, 1.5)", "least_direct_gap_eV": 1.11, "numerical_error_eV": 0.06, "quasiparticle_weight_at_valence_top": 0.77, "quasiparticle_weight_at_conduction_bottom": 0.77, "gap_between_the_same_states_in_r²SCAN_eV": 0.55, "gap_between_the_same_states_with_bare_exchange_eV": 4.9, "band_gap_with_spin_orbit_eV": 1.04, "least_direct_gap_with_spin_orbit_eV": 1.04}, "structure": {"cell": {"a": 4.05, "c": 35.078}, "sites": [["Ga", "6c", 0, 0, 0.2472], ["Ge", "6c", 0, 0, 0.178], ["Te", "6c", 0, 0, 0.3835]], "relaxed_in": "r²SCAN+rVV10", "starting_structure": "a calculated one from the Materials Project"}, "ground_state": {"method": "r²SCAN+rVV10", "program": "dft", "energy_above_hull_meV_per_atom": 0, "band_gap_eV": 0.53, "band_gap_with_spin_orbit_eV": 0.46, "magnetic_order": "none"}, "notes_on_the_results": {"notes": ["G₀W₀ starts from r²SCAN without rVV10, whose gap on this structure is 0.55 eV.", "Other k-points, in another valley or along a flat band, lie so near an edge in energy that whether the gap is direct is too close to tell. Taken at face value, the conduction band is 0.01 eV higher at a point near k = (0, 0.44, 0.63) than at the zone-boundary point k = (0, 0, 1.5).", "On 100 k-points, with the screening and the empty bands cut off at 100 eV, G₀W₀'s gap is an unconverged 1.11 eV. Extrapolating the mesh, from 50 and 100 points, changes that by +0.02 eV. Extrapolating the basis, by runs with harder PAW files and cutoffs of up to 260 eV on a coarser mesh, and by a remainder that is fitted to higher cutoffs in small cells, changes it by −0.02 eV. The numerical error is about ±0.06 eV, mostly from the basis."]}, "run_times": {"this_property": ["G₀W₀@r²SCAN quasiparticle energies with their ground state, 5 runs (6 atoms): from 7 s (4 k-points, 420 bands, 100 eV screening cutoff) to 55 s (4 k-points, 1,632 bands, 260 eV screening cutoff) on 4 vCPUs (AMD EPYC), summing to 2.0 min.", "G₀W₀@r²SCAN quasiparticle energies with their ground state (6 atoms, 100 k-points, 420 bands, 100 eV screening cutoff): 10 s on 16 vCPUs (AMD EPYC).", "r²SCAN+rVV10 single point with band energies (6 atoms, 169 k-points, bands at 16 k-points): 8 s on 4 vCPUs (AMD EPYC).", "r²SCAN single point, 2 runs (6 atoms): 6 s (64 k-points) and 7 s (338 k-points) on 4 vCPUs (AMD EPYC).", "r²SCAN single point with band energies, 2 runs (6 atoms, 169 k-points): 9 s (bands at 14 k-points) and 13 s (bands at 88 k-points) on 4 vCPUs (AMD EPYC).", "r²SCAN+SOC single point with band energies (6 atoms, 100 k-points, with a search for the band edges over many further k-points): 11 s on 16 vCPUs (AMD EPYC).", "Together these used 16 vCPU-minutes."]}}